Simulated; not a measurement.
{"formula": "NaBaP3O6N3H3", "space_group": "C2/m", "property": "infrared spectrum", "method": {"name": "r²SCAN, from the harmonic vibrations at Γ and the Born charges", "program": "dft", "known_error": "In our tests of r²SCAN on 200 measured infrared and Raman lines of 41 crystals, half of the frequencies were within 1.6% and nine in ten within 7%, soft ones worst, but no intensity was compared with a measurement."}, "notes": ["By symmetry, the optical modes are 28Ag + 23Bg, seen in Raman spectra alone; and 21Au + 27Bu, seen in infrared spectra alone.", "Only a few kinds of bond are examined in naming a mode's motion, so it may also stretch others.", "The lines are at their harmonic, transverse frequencies. Stability away from Γ wasn't calculated. Intensities are areas, averaged over directions and for a mole of the formula as it's written. A relative one has the largest as 100, and is null where symmetry forbids the line. Brackets give the direction of the field that is absorbed. Only the main shares of the kinetic energy are given.", "Harmonic stretches of bonds to H lie several per cent above the real ones.", "The remaining notes are on the crystal's structure and ground state.", "The gap in r²SCAN is typically 20 to 30% too narrow, by our tests."], "structure": {"cell": {"a": 10.831, "b": 10.33, "c": 7.923, "beta": 115.48}, "sites": [["Na", "4g", 0, 0.1787, 0], ["Ba", "4i", 0.4311, 0, 0.1933], ["P", "4i", 0.1994, 0, 0.4152], ["P", "8j", 0.2061, 0.1427, 0.7409], ["O", "4i", 0.1084, 0, 0.208], ["O", "4i", 0.3512, 0, 0.4741], ["O", "8j", 0.1176, 0.2436, 0.7701], ["O", "8j", 0.1403, 0.3492, 0.1584], ["N", "4i", 0.166, 0, 0.8108], ["N", "8j", 0.1595, 0.1284, 0.5111], ["H", "4i", 0.0669, 0, 0.7951], ["H", "8j", 0.0787, 0.1831, 0.4251]], "relaxed_in": "r²SCAN", "starting_structure": "a measured one from the Crystallography Open Database"}, "values": {"infrared_active_lines": 48, "strongest_line_cm-1": 1209, "its_intensity_km_per_mol": 1648, "total_intensity_km_per_mol": 10310, "highest_polar_longitudinal_frequency_cm-1": 3453, "lines": [{"frequency_cm-1": 40, "symmetry": "Bg", "relative_intensity": null, "raman_active": true, "kinetic_energy": "O 41%, Na 31%, P 18%", "motion": "turns P₃O₆N₃H₃ groups"}, {"frequency_cm-1": 76, "symmetry": "Bg", "relative_intensity": null, "raman_active": true, "kinetic_energy": "Ba 67%"}, {"frequency_cm-1": 84, "symmetry": "Ag", "relative_intensity": null, "raman_active": true, "kinetic_energy": "Ba 89%"}, {"frequency_cm-1": 86, "symmetry": "Bu (⊥ b)", "relative_intensity": 0, "raman_active": false, "kinetic_energy": "Na 61%, Ba 27%"}, {"frequency_cm-1": 92, "symmetry": "Bg", "relative_intensity": null, "raman_active": true, "kinetic_energy": "O 35%, Na 29%, P 22%"}, {"frequency_cm-1": 107, "symmetry": "Bu (⊥ b)", "relative_intensity": 13, "raman_active": false, "kinetic_energy": "Ba 33%, Na 29%, O 18%"}, {"frequency_cm-1": 108, "symmetry": "Ag", "relative_intensity": null, "raman_active": true, "kinetic_energy": "O 48%, P 25%, Ba 18%"}, {"frequency_cm-1": 109, "symmetry": "Bg", "relative_intensity": null, "raman_active": true, "kinetic_energy": "O 48%, P 22%", "motion": "turns P₃O₆N₃H₃ groups"}, {"frequency_cm-1": 111, "symmetry": "Au (∥ b)", "relative_intensity": 1, "raman_active": false, "kinetic_energy": "O 34%, Ba 28%, P 21%"}, {"frequency_cm-1": 114, "symmetry": "Ag", "relative_intensity": null, "raman_active": true, "kinetic_energy": "Ba 43%, P 25%, O 19%"}, {"frequency_cm-1": 124, "symmetry": "Au (∥ b)", "relative_intensity": 2, "raman_active": false, "kinetic_energy": "O 53%, P 25%", "motion": "turns P₃O₆N₃H₃ groups"}, {"frequency_cm-1": 125, "symmetry": "Bu (⊥ b)", "relative_intensity": 5, "raman_active": false, "kinetic_energy": "Ba 64%"}, {"frequency_cm-1": 126, "symmetry": "Ag", "relative_intensity": null, "raman_active": true, "kinetic_energy": "Ba 37%, O 35%, P 17%"}, {"frequency_cm-1": 132, "symmetry": "Au (∥ b)", "relative_intensity": 4, "raman_active": false, "kinetic_energy": "O 54%, Ba 26%", "motion": "turns P₃O₆N₃H₃ groups"}, {"frequency_cm-1": 138, "symmetry": "Bg", "relative_intensity": null, "raman_active": true, "kinetic_energy": "Na 30%, O 20%, P 19%"}, {"frequency_cm-1": 148, "symmetry": "Bg", "relative_intensity": null, "raman_active": true, "kinetic_energy": "O 46%, Na 38%", "motion": "bends P₃O₆N₃H₃ groups"}, {"frequency_cm-1": 153, "symmetry": "Bu (⊥ b)", "relative_intensity": 0, "raman_active": false, "kinetic_energy": "O 69%, P 18%", "motion": "turns P₃O₆N₃H₃ groups"}, {"frequency_cm-1": 163, "symmetry": "Ag", "relative_intensity": null, "raman_active": true, "kinetic_energy": "O 40%, P 30%", "motion": "shifts P₃O₆N₃H₃ groups"}, {"frequency_cm-1": 169, "symmetry": "Au (∥ b)", "relative_intensity": 0, "raman_active": false, "kinetic_energy": "O 59%, Na 17%", "motion": "bends P₃O₆N₃H₃ groups"}, {"frequency_cm-1": 186, "symmetry": "Bu (⊥ b)", "relative_intensity": 4, "raman_active": false, "kinetic_energy": "O 42%, Na 37%"}, {"frequency_cm-1": 188, "symmetry": "Ag", "relative_intensity": null, "raman_active": true, "kinetic_energy": "Na 46%, O 42%"}, {"frequency_cm-1": 207, "symmetry": "Bg", "relative_intensity": null, "raman_active": true, "kinetic_energy": "Na 51%, O 30%"}, {"frequency_cm-1": 208, "symmetry": "Bu (⊥ b)", "relative_intensity": 7, "raman_active": false, "kinetic_energy": "O 44%, Na 40%"}, {"frequency_cm-1": 216, "symmetry": "Au (∥ b)", "relative_intensity": 2, "raman_active": false, "kinetic_energy": "Na 63%, N 16%, O 15%"}, {"frequency_cm-1": 217, "symmetry": "Ag", "relative_intensity": null, "raman_active": true, "kinetic_energy": "O 79%", "motion": "bends P₃O₆N₃H₃ groups"}, {"frequency_cm-1": 247, "symmetry": "Bu (⊥ b)", "relative_intensity": 5, "raman_active": false, "kinetic_energy": "O 67%", "motion": "bends P₃O₆N₃H₃ groups"}, {"frequency_cm-1": 255, "symmetry": "Ag", "relative_intensity": null, "raman_active": true, "kinetic_energy": "O 39%, Na 36%, N 17%", "motion": "bends P₃O₆N₃H₃ groups"}, {"frequency_cm-1": 262, "symmetry": "Au (∥ b)", "relative_intensity": 0, "raman_active": false, "kinetic_energy": "N 42%, O 33%", "motion": "bends P₃O₆N₃H₃ groups"}, {"frequency_cm-1": 280, "symmetry": "Bu (⊥ b)", "relative_intensity": 5, "raman_active": false, "kinetic_energy": "N 47%, O 26%, H 19%", "motion": "bends P₃O₆N₃H₃ groups"}, {"frequency_cm-1": 282, "symmetry": "Au (∥ b)", "relative_intensity": 0, "raman_active": false, "kinetic_energy": "O 96%", "motion": "bends P₃O₆N₃H₃ groups"}, {"frequency_cm-1": 285, "symmetry": "Bg", "relative_intensity": null, "raman_active": true, "kinetic_energy": "O 91%", "motion": "bends P₃O₆N₃H₃ groups"}, {"frequency_cm-1": 291, "symmetry": "Ag", "relative_intensity": null, "raman_active": true, "kinetic_energy": "O 79%", "motion": "bends P₃O₆N₃H₃ groups"}, {"frequency_cm-1": 291, "symmetry": "Bg", "relative_intensity": null, "raman_active": true, "kinetic_energy": "O 58%, P 19%, N 19%", "motion": "bends P₃O₆N₃H₃ groups"}, {"frequency_cm-1": 304, "symmetry": "Bu (⊥ b)", "relative_intensity": 2, "raman_active": false, "kinetic_energy": "O 77%, P 18%", "motion": "bends P₃O₆N₃H₃ groups"}, {"frequency_cm-1": 309, "symmetry": "Bg", "relative_intensity": null, "raman_active": true, "kinetic_energy": "O 65%, N 26%", "motion": "bends P₃O₆N₃H₃ groups"}, {"frequency_cm-1": 310, "symmetry": "Au (∥ b)", "relative_intensity": 0, "raman_active": false, "kinetic_energy": "O 86%", "motion": "bends P₃O₆N₃H₃ groups"}, {"frequency_cm-1": 325, "symmetry": "Ag", "relative_intensity": null, "raman_active": true, "kinetic_energy": "N 53%, O 34%", "motion": "bends P₃O₆N₃H₃ groups"}, {"frequency_cm-1": 331, "symmetry": "Bu (⊥ b)", "relative_intensity": 4, "raman_active": false, "kinetic_energy": "O 56%, N 25%", "motion": "bends P₃O₆N₃H₃ groups"}, {"frequency_cm-1": 344, "symmetry": "Ag", "relative_intensity": null, "raman_active": true, "kinetic_energy": "O 73%, P 15%", "motion": "bends P₃O₆N₃H₃ groups"}, {"frequency_cm-1": 351, "symmetry": "Au (∥ b)", "relative_intensity": 5, "raman_active": false, "kinetic_energy": "O 56%, P 21%", "motion": "bends P₃O₆N₃H₃ groups"}, {"frequency_cm-1": 358, "symmetry": "Bg", "relative_intensity": null, "raman_active": true, "kinetic_energy": "O 60%, P 25%", "motion": "bends P₃O₆N₃H₃ groups"}, {"frequency_cm-1": 362, "symmetry": "Bu (⊥ b)", "relative_intensity": 2, "raman_active": false, "kinetic_energy": "O 76%, P 18%", "motion": "bends P₃O₆N₃H₃ groups"}, {"frequency_cm-1": 362, "symmetry": "Ag", "relative_intensity": null, "raman_active": true, "kinetic_energy": "O 68%, P 25%", "motion": "bends P₃O₆N₃H₃ groups"}, {"frequency_cm-1": 399, "symmetry": "Bu (⊥ b)", "relative_intensity": 12, "raman_active": false, "kinetic_energy": "H 32%, O 28%, P 20%", "motion": "bends P₃O₆N₃H₃ groups"}, {"frequency_cm-1": 406, "symmetry": "Bg", "relative_intensity": null, "raman_active": true, "kinetic_energy": "H 77%", "motion": "bends P₃O₆N₃H₃ groups"}, {"frequency_cm-1": 465, "symmetry": "Bg", "relative_intensity": null, "raman_active": true, "kinetic_energy": "P 52%, O 41%", "motion": "bends P₃O₆N₃H₃ groups"}, {"frequency_cm-1": 470, "symmetry": "Au (∥ b)", "relative_intensity": 3, "raman_active": false, "kinetic_energy": "P 49%, O 43%", "motion": "bends P₃O₆N₃H₃ groups"}, {"frequency_cm-1": 472, "symmetry": "Au (∥ b)", "relative_intensity": 31, "raman_active": false, "kinetic_energy": "H 46%, P 24%, O 24%", "motion": "bends P₃O₆N₃H₃ groups"}, {"frequency_cm-1": 491, "symmetry": "Au (∥ b)", "relative_intensity": 5, "raman_active": false, "kinetic_energy": "O 50%, P 35%", "motion": "bends P₃O₆N₃H₃ groups"}, {"frequency_cm-1": 499, "symmetry": "Ag", "relative_intensity": null, "raman_active": true, "kinetic_energy": "N 47%, H 32%", "motion": "bends P₃O₆N₃H₃ groups"}, {"frequency_cm-1": 505, "symmetry": "Bg", "relative_intensity": null, "raman_active": true, "kinetic_energy": "O 58%, P 30%", "motion": "bends P₃O₆N₃H₃ groups"}, {"frequency_cm-1": 507, "symmetry": "Ag", "relative_intensity": null, "raman_active": true, "kinetic_energy": "O 56%, P 29%", "motion": "bends P₃O₆N₃H₃ groups"}, {"frequency_cm-1": 509, "symmetry": "Bu (⊥ b)", "relative_intensity": 17, "raman_active": false, "kinetic_energy": "O 54%, P 30%", "motion": "bends P₃O₆N₃H₃ groups"}, {"frequency_cm-1": 539, "symmetry": "Bg", "relative_intensity": null, "raman_active": true, "kinetic_energy": "N 40%, O 35%, P 22%", "motion": "bends P₃O₆N₃H₃ groups"}, {"frequency_cm-1": 543, "symmetry": "Ag", "relative_intensity": null, "raman_active": true, "kinetic_energy": "H 40%, N 26%, O 23%", "motion": "bends P₃O₆N₃H₃ groups"}, {"frequency_cm-1": 548, "symmetry": "Au (∥ b)", "relative_intensity": 0, "raman_active": false, "kinetic_energy": "H 33%, N 30%, O 26%", "motion": "bends P₃O₆N₃H₃ groups"}, {"frequency_cm-1": 551, "symmetry": "Bu (⊥ b)", "relative_intensity": 3, "raman_active": false, "kinetic_energy": "O 31%, N 28%, H 25%", "motion": "bends P₃O₆N₃H₃ groups"}, {"frequency_cm-1": 554, "symmetry": "Bu (⊥ b)", "relative_intensity": 7, "raman_active": false, "kinetic_energy": "N 37%, O 34%, P 23%", "motion": "bends P₃O₆N₃H₃ groups"}, {"frequency_cm-1": 568, "symmetry": "Ag", "relative_intensity": null, "raman_active": true, "kinetic_energy": "O 33%, N 31%, P 23%", "motion": "bends P₃O₆N₃H₃ groups"}, {"frequency_cm-1": 606, "symmetry": "Bu (⊥ b)", "relative_intensity": 1, "raman_active": false, "kinetic_energy": "P 40%, O 28%, N 22%", "motion": "bends P₃O₆N₃H₃ groups"}, {"frequency_cm-1": 615, "symmetry": "Ag", "relative_intensity": null, "raman_active": true, "kinetic_energy": "P 42%, O 34%, N 17%", "motion": "bends P₃O₆N₃H₃ groups"}, {"frequency_cm-1": 753, "symmetry": "Ag", "relative_intensity": null, "raman_active": true, "kinetic_energy": "N 58%, H 27%", "motion": "stretches P–N symmetrically"}, {"frequency_cm-1": 760, "symmetry": "Bu (⊥ b)", "relative_intensity": 9, "raman_active": false, "kinetic_energy": "N 61%, H 21%", "motion": "stretches P–N symmetrically"}, {"frequency_cm-1": 807, "symmetry": "Bu (⊥ b)", "relative_intensity": 15, "raman_active": false, "kinetic_energy": "N 49%, P 21%, H 19%", "motion": "stretches P–N"}, {"frequency_cm-1": 818, "symmetry": "Ag", "relative_intensity": null, "raman_active": true, "kinetic_energy": "N 53%, P 31%", "motion": "stretches P–N"}, {"frequency_cm-1": 832, "symmetry": "Au (∥ b)", "relative_intensity": 12, "raman_active": false, "kinetic_energy": "N 45%, P 35%", "motion": "stretches P–N"}, {"frequency_cm-1": 833, "symmetry": "Bg", "relative_intensity": null, "raman_active": true, "kinetic_energy": "N 51%, P 33%", "motion": "stretches P–N"}, {"frequency_cm-1": 849, "symmetry": "Bg", "relative_intensity": null, "raman_active": true, "kinetic_energy": "N 70%, P 16%", "motion": "stretches P–N antisymmetrically"}, {"frequency_cm-1": 852, "symmetry": "Bu (⊥ b)", "relative_intensity": 0, "raman_active": false, "kinetic_energy": "H 60%, N 20%", "motion": "bends P₃O₆N₃H₃ groups"}, {"frequency_cm-1": 854, "symmetry": "Au (∥ b)", "relative_intensity": 2, "raman_active": false, "kinetic_energy": "N 73%, P 16%", "motion": "stretches P–N antisymmetrically"}, {"frequency_cm-1": 861, "symmetry": "Ag", "relative_intensity": null, "raman_active": true, "kinetic_energy": "H 68%, N 19%", "motion": "bends P₃O₆N₃H₃ groups"}, {"frequency_cm-1": 920, "symmetry": "Au (∥ b)", "relative_intensity": 44, "raman_active": false, "kinetic_energy": "N 64%, P 21%", "motion": "stretches P–N"}, {"frequency_cm-1": 934, "symmetry": "Bg", "relative_intensity": null, "raman_active": true, "kinetic_energy": "N 61%, P 25%", "motion": "stretches P–N"}, {"frequency_cm-1": 943, "symmetry": "Bu (⊥ b)", "relative_intensity": 40, "raman_active": false, "kinetic_energy": "N 59%, H 20%, P 20%", "motion": "stretches P–N"}, {"frequency_cm-1": 952, "symmetry": "Ag", "relative_intensity": null, "raman_active": true, "kinetic_energy": "N 63%, P 20%, H 16%", "motion": "stretches P–N"}, {"frequency_cm-1": 1044, "symmetry": "Bu (⊥ b)", "relative_intensity": 23, "raman_active": false, "kinetic_energy": "O 73%, P 24%", "motion": "stretches P–O symmetrically"}, {"frequency_cm-1": 1045, "symmetry": "Au (∥ b)", "relative_intensity": 19, "raman_active": false, "kinetic_energy": "O 73%, P 24%", "motion": "stretches P–O symmetrically"}, {"frequency_cm-1": 1046, "symmetry": "Bg", "relative_intensity": null, "raman_active": true, "kinetic_energy": "O 72%, P 25%", "motion": "stretches P–O symmetrically"}, {"frequency_cm-1": 1053, "symmetry": "Ag", "relative_intensity": null, "raman_active": true, "kinetic_energy": "O 74%, P 24%", "motion": "stretches P–O symmetrically"}, {"frequency_cm-1": 1095, "symmetry": "Bu (⊥ b)", "relative_intensity": 24, "raman_active": false, "kinetic_energy": "O 69%, P 30%", "motion": "stretches P–O symmetrically"}, {"frequency_cm-1": 1119, "symmetry": "Ag", "relative_intensity": null, "raman_active": true, "kinetic_energy": "O 65%, P 30%", "motion": "stretches P–O symmetrically"}, {"frequency_cm-1": 1167, "symmetry": "Bu (⊥ b)", "relative_intensity": 11, "raman_active": false, "kinetic_energy": "O 53%, P 38%", "motion": "stretches P–O antisymmetrically"}, {"frequency_cm-1": 1181, "symmetry": "Bg", "relative_intensity": null, "raman_active": true, "kinetic_energy": "O 52%, P 35%", "motion": "stretches P–O antisymmetrically"}, {"frequency_cm-1": 1182, "symmetry": "Ag", "relative_intensity": null, "raman_active": true, "kinetic_energy": "O 53%, P 34%", "motion": "stretches P–O antisymmetrically"}, {"frequency_cm-1": 1203, "symmetry": "Au (∥ b)", "relative_intensity": 6, "raman_active": false, "kinetic_energy": "O 52%, P 35%", "motion": "stretches P–O antisymmetrically"}, {"frequency_cm-1": 1209, "symmetry": "Bu (⊥ b)", "relative_intensity": 100, "raman_active": false, "kinetic_energy": "O 50%, P 47%", "motion": "stretches P–O antisymmetrically"}, {"frequency_cm-1": 1212, "symmetry": "Ag", "relative_intensity": null, "raman_active": true, "kinetic_energy": "O 52%, P 47%", "motion": "stretches P–O antisymmetrically"}, {"frequency_cm-1": 1261, "symmetry": "Bg", "relative_intensity": null, "raman_active": true, "kinetic_energy": "H 80%, N 15%", "motion": "bends P₃O₆N₃H₃ groups"}, {"frequency_cm-1": 1292, "symmetry": "Au (∥ b)", "relative_intensity": 6, "raman_active": false, "kinetic_energy": "H 81%", "motion": "bends P₃O₆N₃H₃ groups"}, {"frequency_cm-1": 1309, "symmetry": "Bu (⊥ b)", "relative_intensity": 23, "raman_active": false, "kinetic_energy": "H 68%, N 17%", "motion": "bends P₃O₆N₃H₃ groups"}, {"frequency_cm-1": 1329, "symmetry": "Ag", "relative_intensity": null, "raman_active": true, "kinetic_energy": "H 72%", "motion": "bends P₃O₆N₃H₃ groups"}, {"frequency_cm-1": 1354, "symmetry": "Au (∥ b)", "relative_intensity": 15, "raman_active": false, "kinetic_energy": "H 78%", "motion": "bends P₃O₆N₃H₃ groups"}, {"frequency_cm-1": 1359, "symmetry": "Bg", "relative_intensity": null, "raman_active": true, "kinetic_energy": "H 79%", "motion": "bends P₃O₆N₃H₃ groups"}, {"frequency_cm-1": 3295, "symmetry": "Ag", "relative_intensity": null, "raman_active": true, "kinetic_energy": "H 93%", "motion": "stretches N–H"}, {"frequency_cm-1": 3298, "symmetry": "Bu (⊥ b)", "relative_intensity": 52, "raman_active": false, "kinetic_energy": "H 93%", "motion": "stretches N–H"}, {"frequency_cm-1": 3426, "symmetry": "Au (∥ b)", "relative_intensity": 15, "raman_active": false, "kinetic_energy": "H 93%", "motion": "stretches N–H"}, {"frequency_cm-1": 3431, "symmetry": "Bg", "relative_intensity": null, "raman_active": true, "kinetic_energy": "H 93%", "motion": "stretches N–H"}, {"frequency_cm-1": 3431, "symmetry": "Ag", "relative_intensity": null, "raman_active": true, "kinetic_energy": "H 93%", "motion": "stretches N–H"}, {"frequency_cm-1": 3438, "symmetry": "Bu (⊥ b)", "relative_intensity": 64, "raman_active": false, "kinetic_energy": "H 93%", "motion": "stretches N–H"}]}, "ground_state": {"method": "r²SCAN", "program": "dft", "energy_above_hull_meV_per_atom": 0, "magnetic_order": "none"}, "notes_on_the_results": {"notes": ["The Born charges, as means over directions and each element's atoms, are 1.21 for Na, 2.80 for Ba, 3.05 for P, −1.60 for O, −1.62 for N and 0.44 for H. A line's dipole needn't follow from the mean Born charges, since their principal values run from −2.52 to −1.03 for O, from −2.15 to −1.15 for N and from 0.13 to 0.95 for H."]}, "run_times": {"this_property": ["r²SCAN DFPT Γ-point phonons, permittivity and Born charges with their ground state (34 atoms, 3×3×3 k-mesh, further k-points of its own for the field's response): 85 s on 16 vCPUs (Intel Xeon)."]}}